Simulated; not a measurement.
{"material": "amorphous SiO₂/largely crystalline HfO₂ with an oxide layer of 75% U and 25% Te", "family": "dipole layers between amorphous silica and largely crystalline hafnia", "design": {"dopant": "Te", "codopant": "U", "share": 75}, "added_cations_1e14_per_cm2": {"Te": 1.81, "U": 5.44}, "method": "Learned potentials made this structure. NEP89 quenched the two films, and PET-MAD relaxed them, and then, with every mass set to 25 u, melted the middle of the stack at 5000 K, held it at 3200 K for 4.5 ps, cooled it to 1400 K in 9 ps and then to 100 K, and relaxed it. r²SCAN at 500 eV (PAW, Γ point, dipole correction) then relaxed it for up to 12 steps, towards 0.12 eV/Å. Atoms tagged 0 stayed where the potentials put them, and those tagged 2 moved as one body. The undoped stacks' and crystalline oxides' values were calculated beforehand in the DFT code, with the same PAW files. A threshold shift is the vacuum step of a blank, which is the same stack with a layer of HfO₂, less this stack's.", "check_against_measurements": "This method missed its check: for six elements, differences between mean shifts were 0.32 V off, where 0.25 was allowed and predicting no change gives 0.44. That supports a large change's direction, and not its size. The other quantities are unchecked. No measured shift was compared for Te. No measured shift was compared for U.", "limits": "There is no silicon channel, gate metal or fixed charge, and the layer was put at the interface by hand. The potentials have no explicit long-range electrostatics. PET-MAD's energies favour large dipoles more than r²SCAN's do, so it probably exaggerates differences between layers. The slab's free faces can set its gap. The melt's height is fixed by an assumed volume for each oxide, which the added thickness mostly repeats.", "note": "This is one small glass. Its step scatters from glass to glass by 0.6 to 1.2 V, depending on the layer, so only the mean of many is a prediction. A state's shares are as the DFT code divides it among the atoms, and another division would give other shares.", "zero_of_the_shifts": "The blank only adds HfO₂ to HfO₂, which should shift nothing, yet its vacuum step lies 0.26 ± 0.05 V from that of the stack with no layer, for an unknown cause. So the zero of these shifts is unsure by about that much, and those from the blank were mostly more negative than the measured ones.", "threshold_shift_of_all_cells_V": {"mean": -0.305, "standard_error": 0.071, "cells": 121, "mean_from_the_stack_with_no_layer": -0.029}, "r2SCAN": {"vacuum_step_hafnia_less_silica_eV": -2.047, "slab_gap_eV": 1.549, "highest_filled_state_shares": {"O": 0.93, "Si": 0.0, "Hf": 0.06, "U": 0.01, "Te": 0.0}, "lowest_empty_state_shares": {"O": 0.12, "Si": 0.0, "Hf": 0.01, "U": 0.87, "Te": 0.0}, "threshold_shift_V": 0.048, "largest_force_left_eV_per_angstrom": 0.067, "dopants": {"Te": {"effective_coordination_number": 3.08, "oxygen_bond_angstrom": 1.906, "share_of_its_oxygens_on_Si": 0.17, "share_of_its_oxygens_on_Hf": 0.5}, "U": {"effective_coordination_number": 4.51, "oxygen_bond_angstrom": 2.021, "share_of_its_oxygens_on_Si": 0.04, "share_of_its_oxygens_on_Hf": 0.67}}, "Si_O_Si_bridges": 47, "oxygens_on_one_Si": 2, "O_O_bonds": 0}, "HSE06_on_that_structure": {"vacuum_step_hafnia_less_silica_eV": -2.144, "slab_gap_eV": 2.818}, "structure_from_the_learned_potentials": {"cell_angstrom": [10.5, 10.5, 30.0], "elements": "O O O O Si O O Si O O O Si O O Si O O Si O O O O O O O O O O Si O Si O Si O O Si O Si O O O O Si O Si O O Si O O Si Si Si O O Si O O O O O Si Si O Si Si O Si Si Si O O O O O O O O O O O Hf Hf O Hf Hf O O O O O O O O O O O O O Hf O Hf O Hf O O O Hf O O O O Hf O O O O O Hf O Hf O Hf Hf Hf Hf Hf Hf Hf Hf O O O Hf Hf O O Hf O O O Hf O Hf U O U O O O Te O O Te O O O U O U O U O O O O O O U O O O O O", "tags": "101111010100111100110011010010011000100010010101010101110000000101001001112111112221212111222121222222121211122211112212112111112122122222221112111111111111111111111111111111", "positions_angstrom": [[1.125, 2.038, 9.524], [8.316, 8.392, 5.217], [4.979, 4.355, 11.485], [1.806, 0.69, 11.645], [1.479, 2.211, 11.092], [8.909, 4.773, 12.008], [6.318, 6.711, 5.038], [4.104, 3.603, 10.319], [1.421, 1.264, 5.292], [6.598, 0.686, 9.954], [6.534, 1.057, 5.717], [5.37, 5.598, 5.73], [4.364, 9.768, 10.078], [4.082, 4.8, 9.202], [8.816, 8.98, 11.278], [0.169, 2.808, 11.818], [9.181, 1.003, 5.358], [1.27, 0.757, 8.589], [7.906, 10.115, 11.979], [8.088, 2.232, 11.562], [0.269, 9.429, 5.493], [5.67, 9.144, 5.525], [8.641, 7.524, 11.978], [3.43, 7.476, 8.914], [2.613, 5.385, 7.333], [6.88, 5.956, 10.822], [7.86, 4.992, 7.895], [8.038, 2.604, 7.075], [5.519, 5.902, 11.706], [3.978, 0.631, 5.493], [2.709, 4.539, 5.949], [9.269, 6.193, 9.816], [3.75, 8.25, 10.338], [3.137, 3.019, 6.246], [5.168, 0.045, 7.791], [8.206, 8.943, 8.117], [1.25, 9.895, 9.406], [0.126, 0.5, 5.876], [1.202, 4.577, 5.357], [2.591, 0.856, 7.662], [2.728, 3.23, 11.137], [9.595, 8.329, 7.539], [6.825, 8.054, 5.8], [4.602, 7.131, 11.122], [2.78, 1.459, 6.161], [4.507, 2.108, 9.65], [8.992, 4.563, 5.555], [8.427, 6.116, 11.213], [10.44, 6.802, 5.565], [5.808, 6.279, 13.241], [10.389, 5.257, 6.038], [1.336, 9.735, 11.02], [3.793, 6.082, 8.174], [10.362, 9.378, 11.525], [9.306, 3.624, 9.678], [7.116, 0.939, 11.476], [3.939, 5.173, 5.061], [8.042, 10.459, 7.552], [7.034, 8.044, 7.429], [0.086, 0.824, 7.488], [4.993, 6.322, 7.131], [9.786, 8.22, 5.923], [7.77, 4.099, 6.545], [8.328, 8.913, 9.721], [9.235, 4.966, 8.764], [5.096, 0.563, 9.344], [6.305, 4.276, 5.887], [5.329, 0.082, 6.168], [9.229, 3.343, 11.286], [7.97, 1.132, 6.44], [10.423, 5.112, 7.672], [2.403, 8.546, 11.22], [7.239, 3.217, 21.313], [4.467, 9.14, 13.239], [5.714, 6.995, 24.907], [1.934, 8.626, 19.013], [4.598, 3.518, 21.353], [9.885, 3.552, 21.318], [9.873, 10.432, 21.313], [1.082, 6.127, 15.978], [8.477, 1.744, 23.145], [1.757, 8.74, 24.534], [4.343, 10.492, 23.434], [4.535, 0.079, 21.257], [9.591, 3.494, 23.434], [2.564, 3.32, 18.55], [5.755, 5.238, 22.951], [2.364, 8.566, 15.131], [7.08, 0.147, 21.243], [9.786, 8.886, 19.334], [8.156, 6.99, 24.96], [2.905, 10.491, 24.958], [3.228, 5.242, 23.146], [9.426, 8.088, 15.325], [0.464, 6.993, 24.906], [4.538, 8.778, 19.316], [5.714, 3.491, 24.909], [0.507, 8.74, 22.949], [2.905, 3.491, 24.962], [1.756, 5.241, 24.534], [8.156, 10.491, 24.958], [7.009, 8.74, 24.535], [8.417, 0.348, 17.52], [1.757, 1.739, 24.534], [5.865, 8.283, 15.342], [0.505, 5.242, 22.947], [10.068, 5.074, 19.262], [8.376, 10.342, 19.747], [9.928, 6.992, 21.154], [3.228, 1.743, 23.145], [8.479, 8.741, 23.145], [8.476, 5.242, 23.144], [0.864, 5.204, 20.818], [8.973, 5.377, 15.435], [0.652, 9.988, 16.83], [1.342, 1.493, 18.815], [8.156, 3.493, 24.961], [5.755, 1.733, 22.952], [0.661, 8.657, 20.779], [0.504, 1.732, 22.95], [5.78, 1.872, 20.755], [6.385, 3.514, 19.194], [7.008, 1.74, 24.536], [5.772, 8.957, 20.928], [0.477, 1.778, 20.822], [5.864, 5.022, 20.84], [5.852, 4.307, 17.381], [10.151, 4.957, 17.1], [4.342, 3.492, 23.438], [8.677, 7.007, 19.248], [2.905, 6.991, 24.959], [5.756, 8.739, 22.951], [2.007, 6.969, 20.934], [9.593, 10.492, 23.432], [7.008, 5.241, 24.536], [3.228, 8.741, 23.144], [0.465, 3.493, 24.903], [4.343, 6.993, 23.435], [5.715, 10.492, 24.907], [0.464, 10.492, 24.906], [6.018, 5.777, 16.005], [8.419, 3.75, 19.697], [6.52, 2.482, 16.705], [9.593, 6.992, 23.432], [3.079, 0.046, 19.199], [3.986, 3.785, 17.306], [3.434, 6.979, 19.148], [5.066, 5.664, 18.994], [10.016, 6.995, 17.615], [5.794, 1.189, 12.38], [6.452, 0.65, 17.027], [9.325, 1.735, 19.594], [1.777, 3.365, 20.581], [4.429, 0.47, 13.554], [3.236, 6.211, 14.042], [4.865, 6.97, 21.245], [3.923, 1.924, 19.412], [4.484, 7.284, 14.681], [1.889, 0.01, 20.848], [10.233, 1.529, 17.141], [6.419, 0.717, 19.013], [0.966, 8.042, 16.331], [7.972, 5.458, 17.876], [2.182, 5.286, 19.037], [5.434, 0.625, 15.081], [9.08, 3.199, 17.588], [3.382, 7.183, 17.237], [7.72, 5.626, 20.433], [7.91, 6.932, 15.996], [10.0, 1.698, 15.355], [7.414, 8.419, 20.008], [3.74, 0.11, 17.488], [1.07, 3.431, 17.143], [7.545, 8.04, 17.491]]}, "structure_after_r2SCAN": {"cell_angstrom": [10.5, 10.5, 30.0], "elements": "O O O O Si O O Si O O O Si O O Si O O Si O O O O O O O O O O Si O Si O Si O O Si O Si O O O O Si O Si O O Si O O Si Si Si O O Si O O O O O Si Si O Si Si O Si Si Si O O O O O O O O O O O Hf Hf O Hf Hf O O O O O O O O O O O O O Hf O Hf O Hf O O O Hf O O O O Hf O O O O O Hf O Hf O Hf Hf Hf Hf Hf Hf Hf Hf O O O Hf Hf O O Hf O O O Hf O Hf U O U O O O Te O O Te O O O U O U O U O O O O O O U O O O O O", "tags": "101111010100111100110011010010011000100010010101010101110000000101001001112111112221212111222121222222121211122211112212112111112122122222221112111111111111111111111111111111", "positions_angstrom": [[1.121, 2.034, 9.531], [8.316, 8.392, 5.217], [5.009, 4.342, 11.463], [1.793, 0.698, 11.656], [1.481, 2.219, 11.094], [8.874, 4.778, 12.0], [6.318, 6.711, 5.038], [4.112, 3.592, 10.306], [1.421, 1.264, 5.292], [6.606, 0.688, 9.97], [6.534, 1.057, 5.717], [5.37, 5.598, 5.73], [4.4, 9.752, 10.087], [4.083, 4.797, 9.2], [8.825, 8.97, 11.271], [0.173, 2.834, 11.815], [9.181, 1.003, 5.358], [1.27, 0.757, 8.589], [7.942, 10.117, 11.986], [8.093, 2.23, 11.571], [0.269, 9.429, 5.493], [5.67, 9.144, 5.525], [8.622, 7.516, 11.972], [3.431, 7.468, 8.932], [2.613, 5.385, 7.333], [6.891, 5.96, 10.717], [7.86, 4.992, 7.895], [8.038, 2.604, 7.075], [5.558, 5.884, 11.637], [3.978, 0.631, 5.493], [2.709, 4.539, 5.949], [9.301, 6.195, 9.814], [3.769, 8.246, 10.344], [3.137, 3.019, 6.246], [5.168, 0.045, 7.791], [8.206, 8.943, 8.117], [1.272, 9.897, 9.413], [0.126, 0.5, 5.876], [1.202, 4.577, 5.357], [2.591, 0.856, 7.662], [2.738, 3.23, 11.137], [9.595, 8.329, 7.539], [6.825, 8.054, 5.8], [4.612, 7.123, 11.143], [2.78, 1.459, 6.161], [4.511, 2.096, 9.647], [8.992, 4.563, 5.555], [8.423, 6.118, 11.182], [10.44, 6.802, 5.565], [5.965, 6.236, 13.162], [10.389, 5.257, 6.038], [1.352, 9.738, 11.024], [3.793, 6.082, 8.174], [10.381, 9.338, 11.514], [9.297, 3.625, 9.679], [7.134, 0.93, 11.487], [3.939, 5.173, 5.061], [8.042, 10.459, 7.552], [7.034, 8.044, 7.429], [0.086, 0.824, 7.488], [4.993, 6.322, 7.131], [9.786, 8.22, 5.923], [7.77, 4.099, 6.545], [8.326, 8.912, 9.723], [9.235, 4.966, 8.764], [5.11, 0.556, 9.345], [6.305, 4.276, 5.887], [5.329, 0.082, 6.168], [9.222, 3.35, 11.284], [7.97, 1.132, 6.44], [10.423, 5.112, 7.672], [2.444, 8.573, 11.254], [7.684, 3.289, 21.38], [4.799, 9.062, 13.414], [6.158, 7.066, 24.974], [2.404, 8.706, 19.084], [5.047, 3.586, 21.409], [10.33, 3.621, 21.374], [10.305, 10.499, 21.375], [1.575, 6.225, 16.143], [8.921, 1.814, 23.212], [2.201, 8.811, 24.6], [4.787, 10.562, 23.501], [4.961, 0.154, 21.308], [10.034, 3.564, 23.501], [3.029, 3.407, 18.619], [6.199, 5.309, 23.018], [2.741, 8.684, 15.328], [7.518, 0.233, 21.286], [10.252, 8.953, 19.397], [8.6, 7.06, 25.026], [3.348, 10.562, 25.025], [3.672, 5.312, 23.213], [9.97, 8.191, 15.452], [0.907, 7.064, 24.972], [4.999, 8.843, 19.39], [6.158, 3.562, 24.976], [0.95, 8.81, 23.015], [3.348, 3.562, 25.028], [2.2, 5.312, 24.6], [8.599, 10.561, 25.024], [7.453, 8.811, 24.602], [8.817, 0.426, 17.621], [2.201, 1.81, 24.6], [6.6, 8.225, 15.22], [0.949, 5.312, 23.014], [10.518, 5.157, 19.315], [8.828, 10.396, 19.805], [10.382, 7.059, 21.217], [3.671, 1.813, 23.212], [8.923, 8.811, 23.211], [8.92, 5.313, 23.21], [1.301, 5.273, 20.888], [9.434, 5.486, 15.542], [1.062, 10.231, 16.92], [1.824, 1.575, 18.902], [8.599, 3.563, 25.028], [6.199, 1.804, 23.018], [1.115, 8.744, 20.854], [0.948, 1.803, 23.016], [6.224, 1.943, 20.809], [6.86, 3.54, 19.252], [7.451, 1.81, 24.602], [6.23, 9.044, 21.0], [0.943, 1.841, 20.893], [6.332, 5.071, 20.916], [6.31, 4.336, 17.442], [10.655, 5.032, 17.158], [4.786, 3.563, 23.504], [9.119, 7.072, 19.352], [3.348, 7.062, 25.026], [6.199, 8.81, 23.018], [2.462, 7.04, 21.004], [10.037, 10.563, 23.499], [7.451, 5.312, 24.602], [3.671, 8.812, 23.211], [0.908, 3.564, 24.97], [4.786, 7.064, 23.502], [6.159, 10.563, 24.974], [0.907, 10.562, 24.972], [6.466, 5.83, 16.052], [8.887, 3.806, 19.76], [6.954, 2.493, 16.765], [10.037, 7.063, 23.499], [3.547, 0.119, 19.29], [4.456, 3.831, 17.369], [3.909, 7.04, 19.26], [5.523, 5.683, 19.071], [10.406, 7.06, 17.68], [5.816, 1.146, 12.412], [6.895, 0.67, 17.088], [9.807, 1.782, 19.636], [2.223, 3.448, 20.659], [4.583, 0.4, 13.682], [3.661, 6.232, 14.388], [5.303, 7.039, 21.289], [4.386, 2.001, 19.48], [5.027, 7.271, 14.78], [2.31, 0.074, 20.938], [10.682, 1.6, 17.235], [6.782, 0.697, 19.054], [1.354, 8.156, 16.456], [8.368, 5.558, 17.95], [2.629, 5.367, 19.102], [5.625, 0.701, 15.137], [9.538, 3.308, 17.651], [3.953, 7.242, 17.361], [8.185, 5.669, 20.506], [8.362, 7.016, 16.134], [10.352, 1.808, 15.473], [7.888, 8.481, 20.143], [4.157, 0.178, 17.572], [1.553, 3.501, 17.216], [7.994, 8.139, 17.623]]}, "run_times": ["melt and quench of 2 cells with the learned potential PET-MAD, 64 runs (174 atoms): 2,227 to 6,177 s each on 4 vCPUs (AMD EPYC, Intel Xeon).", "r²SCAN relaxation, 127 runs (174 atoms): 573 to 6,241 s each on 16 vCPUs (AMD EPYC, Intel Xeon).", "HSE06 single point, 4 runs (174 atoms): 844 to 1,177 s each on 16 vCPUs (AMD EPYC)."]}